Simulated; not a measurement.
{"formula": "Mg2HgZn2Se5", "space_group": "I-4m2", "property": "electric field gradients and quadrupole couplings", "method": {"name": "r²SCAN+rVV10", "program": "dft", "known_error": "These runs use's own PAW data, which differ from the ground state's."}, "notes": ["The gradients are for atoms at rest. Vzz is the tensor's principal value of largest size. A coupling is the size of eQVzz/h, for the isotope's tabulated quadrupole moment Q (Stone, IAEA, INDC(NDS)-0833, 2021). A site's number counts its element's sites in the structure's order.", "Spin–orbit coupling is left out, which can move the gradients at and beside Hg. In our tests it moved some heavy elements' by next to nothing, and Bi's in Bi₂Se₃ by over half.", "We haven't compared a gradient at Hg with measurement, so the known error doesn't cover it.", "The remaining notes are on the crystal's structure and ground state.", "The gap in r²SCAN+rVV10 is typically 20 to 30% too narrow, by our tests."], "caution": "Some of these results are doubtful; see the notes after them.", "values": {"sites": {"Mg": {"Vzz_1e21_V_per_m2": -0.21, "asymmetry": 0.85, "isotope": "25Mg", "quadrupole_coupling_size_MHz": 1.01, "highest_NQR_line_MHz": 0.275}, "Hg": {"Vzz_1e21_V_per_m2": -8.21, "asymmetry": 0.0, "Vzz_axis": "along c", "isotope": "201Hg", "quadrupole_coupling_size_MHz": 76.8, "highest_NQR_line_MHz": 38.4}, "Zn": {"Vzz_1e21_V_per_m2": 1.32, "asymmetry": 0.26, "isotope": "67Zn", "quadrupole_coupling_size_MHz": 3.88, "highest_NQR_line_MHz": 1.15}, "Se1": {"Vzz_1e21_V_per_m2": 1.44, "asymmetry": 0.0}, "Se2": {"Vzz_1e21_V_per_m2": -2.55, "asymmetry": 0.32}, "Se3": {"Vzz_1e21_V_per_m2": 9.62, "asymmetry": 0.85}}}, "structure": {"cell": {"a": 4.123, "c": 29.506}, "sites": [["Mg", "4e", 0, 0, 0.1987], ["Hg", "2a", 0, 0, 0], ["Zn", "4e", 0, 0, 0.3985], ["Se", "2c", 0, 0.5, 0.25], ["Se", "4f", 0, 0.5, 0.0562], ["Se", "4f", 0, 0.5, 0.6475]], "relaxed_in": "r²SCAN+rVV10", "starting_structure": "a calculated one, made by putting other elements into a structure from the Materials Project or the Crystallography Open Database and relaxing it with the learned potential PET-OMat"}, "ground_state": {"method": "r²SCAN+rVV10", "program": "dft", "energy_above_hull_meV_per_atom": 29, "magnetic_order": "none"}, "notes_on_the_results": {"notes": ["Where the asymmetry is near 1, Vzz's sign and axis say little."]}, "run_times": {"this_property": ["r²SCAN+rVV10 single point with electric field gradients (10 atoms, 243 k-points): 35 s on 4 vCPUs (Intel Xeon)."]}}